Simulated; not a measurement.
{"formula": "CdS", "space_group": "P6_3mc", "property": "point defect", "of": {"defect": "In on Cd's site", "site": ["Cd", "2b", "1/3", "2/3", 0.1665]}, "method": {"name": "r²SCAN+rVV10 supercell at one k-point, searched from several starting structures in PBEsol, corrected for its size, and set against HSE06's band edges", "program": "VASP 6.6.1, with our DFT code for the band edges and the permittivity, and pydefect 0.10.1 for the correction"}, "notes": ["Charges from +1 to −1 were calculated, in a supercell of 84 atoms whose images lie 11.0 Å apart. There, at one mean-value k-point, away from Γ, VASP relaxed 13 defect structures with PBEsol, and then, with r²SCAN+rVV10, the best at each charge that the defect held. A relaxation stops, often at its first step in the second functional, once it is predicted to gain under 4 meV more in the first or 8 meV in the second, and that gain is counted. One that runs out of steps may have up to 50 meV left. The size correction (after Kumagai and Oba) uses a static permittivity of 8.8 to 8.9 by axis. Of three sites it is on the one that is lowest at a charge of +1, by 0.01 and 0.02 eV in PBEsol. Its other charges were started only there, and on another site its levels may differ.", "Only the nearest neighbours are listed, so longer bonds may be left out.", "The remaining notes are on the crystal's structure and ground state.", "A crystal with this formula and space group has been made, but this one began from another, predicted structure, and needn't have the same arrangement of atoms.", "The gap in r²SCAN+rVV10 is typically 20 to 30% too narrow, by our tests."], "caution": "Some of these results are doubtful; see the notes after them.", "values": {"host_band_gap_eV": 2.17, "stable_charges": [1, 0], "transition_levels": [{"charges": "+1/0", "above_valence_band_eV": 2.14, "below_conduction_band_eV": 0.03, "kind": "shallow donor"}], "formation_energy_with_fermi_level_at_valence_band_top_eV": {"+1": -1.66, "0": 0.48}, "formation_energy_with_fermi_level_in_mid_gap_eV": -0.58, "growth_for_these_energies": {"favours_the_defect": "most", "chemical_potentials_from_elements_at_0_K_eV": {"In": 0.0, "Cd": -0.16}, "in_equilibrium_with": ["solid InS from the Materials Project"]}}, "structure": {"cell": {"a": 4.139, "c": 20.245}, "sites": [["Cd", "2a", 0, 0, 0], ["Cd", "2b", "1/3", "2/3", 0.1665], ["Cd", "2b", "1/3", "2/3", 0.8332], ["S", "2a", 0, 0, 0.1252], ["S", "2b", "1/3", "2/3", 0.2917], ["S", "2b", "1/3", "2/3", 0.9584]], "relaxed_in": "r²SCAN+rVV10", "starting_structure": "a calculated one from the Alexandria database"}, "ground_state": {"method": "r²SCAN+rVV10", "program": "our DFT code", "energy_above_hull_meV_per_atom": 0, "magnetic_order": "none"}, "notes_on_the_results": {"notes": ["Aligned by the mean electrostatic potential, HSE06's valence-band top lies 0.37 eV below r²SCAN+rVV10's, and its conduction-band bottom 0.26 eV above r²SCAN+rVV10's, whose gap is 1.53 eV with the supercell's settings. Unless it is said below, a deep level stays put while those edges move, so its depth changes by that edge's shift.", "The level (+1/0) is shallow: no deeper state of its electron was found by a search that began in PBEsol, and a hydrogen-like model with a calculated band mass of 0.16 free-electron masses binds it by roughly 0.028 eV.", "At a charge of +1, it has 4 S at 2.46 Å, where Cd had 4 S at 2.53 Å.", "At a charge of −1 the extra electrons spread widely from each of the search's usual starting structures that settled in PBEsol, whose conduction band lies too low. So four distorted starting structures were relaxed again at a k-point where that band lies 0.60 eV higher. The lowest structure that kept those electrons localised was relaxed in r²SCAN+rVV10 at the usual k-point, and kept them there too.", "With the Fermi level at the valence-band top, the formation energy is 3.62 eV at a charge of −1. By these runs that charge is never stable, and in a larger cell the defect may not keep it.", "With the Fermi level less than 1.66 eV above the valence-band top its energy is below zero, so it would form until it had pushed the Fermi level back."], "on_the_method": {"known_error": "Twenty donors' levels were 0.15 eV from measured ones on average, but the seven deeper than 0.1 eV were 0.4 off and the worst 1.4; formation energies were 0.5 eV off for Schottky and Frenkel pairs, nearly all in halides, and a like calculation of neutral oxygen vacancies was 0.8 eV off."}}, "run_times": {"this_property": ["Our DFT code, r²SCAN single point, 2 runs (12 atoms): 14 s (72 k-points) and 17 s (162 k-points) on 4 vCPUs (Intel Xeon).", "Our DFT code, r²SCAN single point with band energies, 2 runs (12 atoms, 72 k-points): 14 s (bands at 3 k-points) and 25 s (bands at 32 k-points) on 4 vCPUs (Intel Xeon).", "Our DFT code, HSE06 single point (12 atoms, 72 k-points): 48 s on 16 vCPUs (AMD EPYC).", "Our DFT code, r²SCAN single point with band energies (12 atoms, 98 k-points, bands at 4 k-points): 17 s on 4 vCPUs (AMD EPYC).", "Our DFT code, r²SCAN DFPT Γ-point phonons, permittivity and Born charges with their ground state (12 atoms, 98 k-points, 200-point k-mesh for the density and further k-points of its own for the field's response): 59 s on 16 vCPUs (AMD EPYC).", "pydefect, finite-size charge corrections, 18 runs: 2 to 5 s each on 4 vCPUs (AMD EPYC), summing to 54 s.", "Its runs, timed or not, include those on the perfect crystal, and any on an element, but not those behind its hull of competing phases."]}}